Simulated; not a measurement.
{"formula": "Zr3BrCl7", "space_group": "P3m1", "property": "relaxed structure and formation energy", "method": {"name": "r²SCAN+rVV10", "program": "dft", "known_error": "On layered crystals in our tests, it missed measured formation enthalpies by 0.08 eV per atom and volumes by 1.9% on average. Its competing phases and elements may have used any of our builds. Put on one zero, their energies agreed within 0.13 meV per atom in nine of ten, but about one magnetic run in fifty ended in another state."}, "notes": ["A learned potential took the relaxation's first steps, and DFT finished it. No distortion of lower symmetry was looked for, except any that an order of spins or orbitals brings, so the crystal may be unstable against one.", "The hull is built from a list of measured and predicted phases of these elements, in the same method. Most of those were relaxed by a learned potential and then loosely by DFT, which in a few left the potential's cell as it was.", "In our tests the cohesive energies of 22 transition metals missed by 0.4 eV per atom on average, and a compound carries its elements' errors in proportion.", "A label such as Cl1 counts that element's sites, in the structure's order.", "The formation energy is relative to ω-Zr (lower in r²SCAN+rVV10 than its usual form), solid Br₂ and Cl₂ molecules.", "Our list of phases has no other structure of this formula, so none was compared.", "Its gap is called direct or indirect in the zone of the magnetic cell, which is twice as large as the crystal's primitive cell and folds its bands.", "Without a U, the gap in r²SCAN+rVV10 of a compound with moments on an open d shell can be several times too narrow.", "r²SCAN+rVV10 can choose the wrong magnetic order, or give one to a crystal that really has none."], "structure": {"cell": {"a": 7.072, "c": 6.403}, "sites": [["Zr", "3d", 0.1464, 0.8536, 0], ["Br", "1a", 0, 0, 0.3191], ["Cl", "1b", "1/3", "2/3", 0.7734], ["Cl", "3d", 0.5003, 0.4997, 0.217], ["Cl", "3d", 0.8298, 0.1702, 0.7526]], "relaxed_in": "r²SCAN+rVV10", "before_relaxation": {"source": "a calculated one from the Alexandria database", "space_group": "P3m1", "cell": {"a": 7.196, "c": 7.203}, "sites": [["Zr", "3d", 0.1461, 0.8539, 0], ["Br", "1a", 0, 0, 0.2863], ["Cl", "1b", "1/3", "2/3", 0.8004], ["Cl", "3d", 0.4995, 0.5005, 0.1891], ["Cl", "3d", 0.834, 0.166, 0.7769]]}}, "values": {"formation_energy_eV_per_atom": -2.043, "energy_above_hull_meV_per_atom": 0, "cohesive_energy_eV_per_atom": 4.64, "band_gap_eV": 1.06, "gap_is_direct": false, "least_direct_gap_eV": 1.07, "density_g_per_cm3": 3.6, "volume_Å3_per_atom": 25.21, "magnetic_order": "antiferromagnetic", "kind_of_order_is_decided_in_this_method": true, "net_moment_μB_per_formula_unit": 0.0, "dimensions_of_bonding": 2, "is_polar": true, "nearest_neighbours_Å": {"Zr–Cl": 2.52, "Zr–Br": 2.72}, "neighbours": {"Zr": "5 Cl (2 at 2.52, 2 at 2.58 and 1 at 2.71 Å), 1 Br at 2.72 Å and 2 Zr at 3.11 Å [ZrCl₅Br octahedron, angles 83 to 106°]", "Br": "3 Zr at 2.72 Å", "Cl1": "3 Zr at 2.71 Å", "Cl2": "2 Zr at 2.58 Å (100° apart)", "Cl3": "2 Zr at 2.52 Å (76° apart)"}, "lowest_mixture_of_other_formulas": [{"formula": "ZrCl2", "space_group": "R3m", "share_of_atoms": 0.5, "formation_energy_eV_per_atom": -2.04, "structure_is_from": "the Materials Project"}, {"formula": "ZrCl4", "space_group": "P2/c", "share_of_atoms": 0.379, "formation_energy_eV_per_atom": -2.161, "structure_is_from": "the Materials Project"}, {"formula": "ZrBr3", "space_group": "Pmmn", "share_of_atoms": 0.121, "formation_energy_eV_per_atom": -1.587}], "energy_above_that_mixture_meV_per_atom": -12}, "notes_on_the_results": {"notes": ["Through its 1 Br and 5 Cl, Zr shares edges with 4 Zr.", "The strongest bonds, judged by their lengths, form layers, and the shortest contact between those is Br–Cl at 3.47 Å."]}, "run_times": {"relaxation_and_ground_state": ["The learned potential PET-MAD, first guess at the structure, which DFT may not use (11 atoms): 11 s on 4 vCPUs (Intel Xeon).", "r²SCAN+rVV10 single point, 5 runs: from 8 s (11 atoms, 48 k-points, light settings) to 22 s (11 atoms, 48 k-points, spin-polarised) on 4 vCPUs, summing to 67 s.", "r²SCAN+rVV10 single point, 5 runs (spin-polarised): from 5 s (22 atoms, 32 k-points, light settings) to 14 s (11 atoms, 6×6×6 k-mesh) on 16 vCPUs, summing to 42 s.", "r²SCAN+rVV10 relaxation, 4 runs (spin-polarised): from 11 s (11 atoms, 162 k-points, 2 steps) to 29 s (22 atoms, 108 k-points, 5 steps) on 16 vCPUs, summing to 73 s.", "r²SCAN+rVV10 single point (11 atoms, 48 k-points, spin-polarised, light settings): 25 s on 4 vCPUs (AMD EPYC).", "r²SCAN+rVV10 single point, 6 runs (spin-polarised, light settings): from 19 s (11 atoms, 4×4×4 k-mesh) to 33 s (22 atoms, 24 k-points) on 16 vCPUs, summing to 2.5 min.", "r²SCAN+rVV10 single point with band energies, 2 runs (22 atoms, 108 k-points, spin-polarised): 23 s (bands at 18 k-points) and 57 s (bands at 48 k-points) on 16 vCPUs.", "Together these used 99 vCPU-minutes."]}}